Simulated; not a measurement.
{"formula": "YCu2Sb2O4S2", "space_group": "I4/mmm", "property": "orbital make-up of the electronic states", "method": {"name": "r²SCAN+rVV10, with Löwdin's projections of the states", "program": "our DFT code", "known_error": "In our tests on 61 crystals, our DFT code and VASP agreed within 0.05 eV on a centre and 1 point on a share nine times in ten, but another choice of orbitals often changes a share by 10 to 60% of itself, and typically moves a centre by 0.1 eV, or by 0.3 for an early metal's d and 0.7 for a metal's p."}, "notes": ["Our DFT code projects the states on free atoms' orbitals, made orthogonal by Löwdin's method, and our own script averages over energy, so counts and shares are approximate.", "A shell's centre is the mean energy of the middle 80% of its filled states, over all its element's atoms, and its marks are the means around their 10% and 90% points. Its count includes its share of the bonds, so a formally empty shell has one too.", "What a shell has below the lowest energy that is counted, as in the 2s bands of N, O and F, is left out, so its count can be short.", "Energies are from the Fermi level, and states are counted down to −12 eV, or −17 for Sb 5s. A shell may have gaps between its marks, so its centre is a mean and needn't be a level. Weight in a distant band can pull a mark far out, and the centre too.", "Densities of states are of both spins, and are converged to about 5%, except beside narrow peaks and in dips. Those at the Fermi level are averaged over about 0.1 eV, so beside a steep edge they take in its tail.", "The rest of the states lies in shells that aren't named, such as most elements' outer s, or in no orbital, as between the atoms. Most metals' empty p shells aren't projected on, so their neighbours' counts and shares take in part of that weight.", "The d shell of Y is wide enough to take in part of the neighbours' states, so its weight in the filled states and at the Fermi level can be too high.", "These states are calculated without spin–orbit coupling, which would split Sb 5p."], "values": {"filled_shells": {"Y 4d": {"electrons_per_atom": 1.1, "centre_eV": -5.08, "lower_mark_eV": -7.5, "upper_mark_eV": -2.8}, "Cu 3d": {"electrons_per_atom": 9.6, "centre_eV": -2.49, "lower_mark_eV": -4.3, "upper_mark_eV": -0.8}, "Sb 5s": {"electrons_per_atom": 1.6, "centre_eV": -7.6, "lower_mark_eV": -10.8, "upper_mark_eV": -2.0}, "Sb 5p": {"electrons_per_atom": 1.5, "centre_eV": -5.2, "lower_mark_eV": -6.9, "upper_mark_eV": -2.1}, "O 2p": {"electrons_per_atom": 5.0, "centre_eV": -4.62, "lower_mark_eV": -7.6, "upper_mark_eV": -2.7}, "S 3p": {"electrons_per_atom": 4.9, "centre_eV": -3.55, "lower_mark_eV": -6.0, "upper_mark_eV": -0.5}}, "states_at_the_fermi_level_per_eV_per_atom": 0.23, "mean_states_per_eV_per_atom_in_ranges_from_the_fermi_level": {"−1.5 to 0 eV": 0.4, "−0.3 to 0 eV": 0.3, "0 to 0.3 eV": 0.3, "0 to 1.5 eV": 0.071}, "shares_at_the_fermi_level_percent": {"S 3p": 49, "Cu 3d": 38, "Sb 5s": 3, "O 2p": 3, "Sb 5p": 3, "the rest": 3}, "states_at_the_fermi_level_per_eV_per_atom_of_its_element": {"Y 4d": 0.011, "Cu 3d": 0.49, "Sb 5s": 0.043, "Sb 5p": 0.039, "O 2p": 0.02, "S 3p": 0.62}}, "structure": {"cell": {"a": 3.743, "c": 23.435}, "sites": [["Y", "2a", 0, 0, 0], ["Cu", "4d", 0, 0.5, 0.25], ["Sb", "4e", 0, 0, 0.3952], ["O", "8g", 0, 0.5, 0.0599], ["S", "4e", 0, 0, 0.1909]], "relaxed_in": "r²SCAN+rVV10", "starting_structure": "a calculated one from the Alexandria database"}, "ground_state": {"method": "r²SCAN+rVV10", "program": "our DFT code", "energy_above_hull_meV_per_atom": 31, "magnetic_order": "none"}, "notes_on_the_results": {"notes": ["Within 1.5 eV of the Fermi level the density of states, per eV and atom and averaged over about 0.1 eV, is highest (0.57) at −0.55 eV. It stays above half of that from −1.23 to −0.08 eV. Unaveraged, it is under 0.002, as in a gap or a very light band, from about +0.33 to +0.73 eV.", "The remaining notes are on the crystal's structure and ground state.", "The ground state's Fermi level lies about 0.3 eV below a gap of about 0.3 eV, with 1 hole between them for every 11 atoms."]}, "run_times": {"this_property": ["Our DFT code, r²SCAN+rVV10 single point with density of states (11 atoms, 10×10×10 k-mesh, 18×18×18 k-mesh for the density of states): 20 s on 16 vCPUs (AMD EPYC)."]}}